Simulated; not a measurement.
{"formula": "WMoSe4", "space_group": "Cmm2", "property": "point defect", "of": {"defect": "F on Se's site", "site": ["Se", "4e", 0, 0.1247, 0.3323]}, "method": {"name": "r²SCAN+rVV10 supercell at one k-point, searched from several starting structures in PBEsol, corrected for its size, and set against HSE06's band edges", "program": "VASP 6.6.1, with our DFT code for the band edges and the permittivity, our DFT code for the search for higher spins, and pydefect 0.10.1 for the correction", "known_error": "Twenty donors' levels were 0.15 eV from measured ones on average, but the seven deeper than 0.1 eV were 0.4 off and the worst 1.4; formation energies were 0.5 eV off for Schottky and Frenkel pairs, nearly all in halides, and a like calculation of neutral oxygen vacancies was 0.8 eV off."}, "notes": ["Charges from +1 to −1 were calculated, in a supercell of 48 atoms whose images lie 10.1 Å apart. There, at one mean-value k-point, away from Γ, VASP relaxed eleven defect structures with PBEsol, and then, with r²SCAN+rVV10, the best at each charge that the defect held. A relaxation stops, often at its first step in the second functional, once it is predicted to gain under 4 meV more in the first or 8 meV in the second, and that gain is counted. One that runs out of steps may have up to 50 meV left. The size correction (after Kumagai and Oba) uses a static permittivity of 6.2 to 15.4 by axis. Of two sites it is on the one that is lowest at a charge of +1, by 0.08 eV in PBEsol. Its other charges were started only there, and on another site its levels may differ.", "F₂ is taken as no richer than at 1000 K and 1 bar, and all else is at 0 K."], "caution": "The crystal's structure or ground state is in some doubt; see the notes after the results.", "structure": {"cell": {"a": 3.311, "b": 13.329, "c": 5.713}, "sites": [["W", "2a", 0, 0, 0], ["Mo", "2b", 0, 0.5, 0.4978], ["Se", "4e", 0, 0.1247, 0.3323], ["Se", "4e", 0, 0.3756, 0.8327]], "relaxed_in": "r²SCAN+rVV10", "starting_structure": "a calculated one from the Open Quantum Materials Database"}, "values": {"host_band_gap_eV": 1.5, "stable_charges": [1, 0, -1], "transition_levels": [{"charges": "+1/0", "above_valence_band_eV": 0.77, "below_conduction_band_eV": 0.73}, {"charges": "0/-1", "above_valence_band_eV": 1.3, "below_conduction_band_eV": 0.2}], "formation_energy_with_fermi_level_at_valence_band_top_eV": {"+1": 0.87, "0": 1.64, "-1": 2.93}, "formation_energy_with_fermi_level_in_mid_gap_eV": 1.62, "growth_for_these_energies": {"favours_the_defect": "most", "chemical_potentials_from_elements_at_0_K_eV": {"F": -3.39, "Se": -0.93}, "in_equilibrium_with": ["the phases into which the crystal would decompose, in its place", "elemental W", "solid MoSe₂ from the Materials Project", "solid WF₆ from the Materials Project"]}, "unpaired_electrons": {"+1": 0, "0": 1, "-1": null}, "capture_of_a_carrier": {"charge_before": 0, "captures": "hole", "zero_phonon_line_eV": 0.77, "relaxation_energy_eV": 0.37, "mean_phonon_energy_meV": 21, "huang_rhys_factor": 17.7, "classical_barrier_to_nonradiative_capture_eV": 0.1, "emission_peak_if_radiative_eV": 0.4, "emission_width_at_300_K_eV": 0.34}}, "ground_state": {"method": "r²SCAN+rVV10", "program": "our DFT code", "energy_above_hull_meV_per_atom": 6, "magnetic_order": "none"}, "notes_on_the_results": {"notes": ["Aligned by the mean electrostatic potential, HSE06's valence-band top lies 0.20 eV below r²SCAN+rVV10's, and its conduction-band bottom 0.21 eV above r²SCAN+rVV10's, whose gap is 1.08 eV with the supercell's settings. These values leave out spin–orbit coupling, which narrows the ground state's gap by 0.04 eV. Unless it is said below, a deep level stays put while those edges move, so its depth changes by that edge's shift.", "At a charge of +1, it has 1 W at 2.18 Å and 2 Mo at 2.24 Å, where Se had 1 W at 2.52 Å and 2 Mo at 2.53 Å, and lies 0.5 Å off the site. At a charge of 0, with one unpaired electron and 74% of the atoms' spin on one Mo, it has 1 W at 2.13 Å and 1 Mo at 2.18 Å, where Se had 1 W at 2.52 Å and 2 Mo at 2.53 Å (of which 1 Mo is now 2.73 Å away), and lies 0.5 Å off the site. At a charge of −1, with two unpaired electrons and 77% of the atoms' spin on two Mo, it has 1 W at 2.06 Å and 2 Mo at 2.60 to 2.70 Å, where Se had 1 W at 2.52 Å and 2 Mo at 2.53 Å, and lies 0.5 Å off the site.", "These energies put the crystal 6 meV per atom above its competing phases of other formulas, which is within the functional's error, so it is taken as level with them, which narrows the chemical potentials' range or fixes them.", "Where a closed shell's last filled and first empty orbitals lay close in energy and were at least partly localised, our DFT code relaxed it in r²SCAN+rVV10 both without spin and as a triplet. For the charge of −1, where they lay 0.54 eV apart, the triplet was then relaxed in VASP too, and there it lies 0.10 eV lower than the closed shell, and so takes its place. So the spin at −1 is unsure in r²SCAN+rVV10. No state with opposed spins and no net moment was sought.", "At a charge of 0 the defect can capture a hole from the valence-band top, which frees 0.77 eV. The atoms then move, by 2.9 amu^½ Å in mass-weighted distance, and give 0.37 eV to phonons, so the emission peaks at 0.40 eV. By the forces that set off that motion, the phonons' mean energy is 21 meV, and so the Huang–Rhys factor is 18. That makes the band 0.21 eV wide at half its height in the cold, and 0.34 eV at 300 K. The two states' parabolas cross 0.10 eV up, which is the classical barrier to capture without light. Any error in HSE06's gap passes into these energies. Stiff modes rule the phonons' mean energy, so the Huang–Rhys factor is a lower bound. In our tests in GaN, this method's emission peaks were 0.15 to 0.9 eV too low.", "The level (0/−1) lies inside r²SCAN's own conduction band, and would leave the gap if it moved with that edge to HSE06's. Each charge's spin was chosen in PBEsol, unless a triplet was run as above, and at a k-point that splits degenerate levels, so a higher one may be the true one. Only the nearest neighbours are listed, so longer bonds may be left out.", "The remaining notes are on the crystal's structure and ground state.", "Another structure of this formula, one from the Materials Project in space group P-6m2, lies 5 meV per atom below the crystal.", "At its size, the gap in r²SCAN+rVV10 is typically 20 to 40% too narrow, by our tests, and can be under half the real one."]}, "run_times": {"this_property": ["Our DFT code, r²SCAN single point, 2 runs (6 atoms): 8 s (80 k-points) and 12 s (360 k-points) on 4 vCPUs (AMD EPYC).", "Our DFT code, r²SCAN single point with band energies, 4 runs (6 atoms): from 9 s (80 k-points, bands at 10 k-points) to 15 s (80 k-points, bands at 100 k-points) on 4 vCPUs (AMD EPYC), summing to 47 s.", "Our DFT code, HSE06 single point with band energies (6 atoms, 144 k-points, bands at 4 k-points): 81 s on 16 vCPUs (AMD EPYC).", "Our DFT code, r²SCAN DFPT Γ-point phonons, permittivity and Born charges with their ground state (6 atoms, 144 k-points, further k-points of its own for the field's response): 37 s on 16 vCPUs (AMD EPYC).", "pydefect, finite-size charge corrections, 17 runs: 2 to 4 s each on 4 vCPUs (AMD EPYC), summing to 40 s.", "Our DFT code, r²SCAN+rVV10 relaxation of a supercell's atoms, to compare its spins, 2 runs (48 atoms, 1 k-point): 2.0 min (2 steps) and 8.9 min (spin-polarised, 6 steps) on 4 vCPUs (Intel Xeon).", "Its runs, timed or not, include those on the perfect crystal, and any on an element, but not those behind its hull of competing phases."]}}